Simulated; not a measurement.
{"formula": "Ba4PtTi2O10", "space_group": "Cmce", "property": "Seebeck coefficient against doping and temperature", "of": {"carriers": "holes"}, "method": {"name": "Boltzmann equation at a constant relaxation time, on HSE06's bands with spin–orbit coupling, as our own script fitted them to its levels and r²SCAN's", "program": "The DFT code and BoltzTraP2 26.3.1", "known_error": "In our only tests with gaps over 1 eV in r²SCAN, on three oxides and TiCoSb, whose gaps reach 2.2 eV, it fell short of all 14 measured coefficients, typically by a third. Our checks add no k-points between the lines that a note describes, so a value can occasionally be off by several times what they show, above all where many bands cross near an edge, as in a supercell."}, "notes": ["Each mass is that of one parabolic band with as many holes and the same conductivity or Seebeck coefficient.", "The values without an axis are for grains of all orientations side by side.", "While one sign of carrier conducts, the coefficient depends on how the relaxation time changes with energy, and not on its length. The second set of values has scattering in proportion to the density of states, which in doped crystals missed measurements by more, nearly always falling short, and sometimes had the wrong sign.", "The highest power factor is sought among the dopings of 10¹⁷ to 10²¹ per cm³ that give the coefficient the carriers' own sign, and leave the Fermi level within 0.5 eV of the gap.", "Doping only moves the Fermi level in the static crystal's bands, which is crude at 10²¹ per cm³. Phonon drag and polarons are left out, and whether the crystal can be so doped or so heated isn't calculated.", "The remaining notes are on the crystal's structure and ground state.", "In our tests on compounds of Rh, Ir, Pd, Pt or Au with oxygen or a halogen, the gap in r²SCAN was typically 30 to 50% narrower than HSE06's, which may itself be too wide.", "With spin–orbit coupling a gap in r²SCAN is usually too narrow, so it needn't be nearer the real one than the gap without."], "caution": "Some of these results are doubtful; see the notes after them.", "values": {"net_doping_per_cm3": [1e+18, 1e+19, 1e+20, 1e+21], "seebeck_coefficient_microvolt_per_K": {"300 K": [714, 516, 319, 128], "600 K": [755, 557, 358, 153], "900 K": [775, 577, 378, 174]}, "seebeck_coefficient_with_scattering_by_density_of_states_microvolt_per_K": {"300 K": [647, 449, 252, 70], "600 K": [721, 523, 324, 124], "900 K": [756, 558, 359, 159]}, "seebeck_coefficient_by_axis_microvolt_per_K": {"a": {"300 K": [727, 528, 331, 136], "600 K": [759, 561, 362, 156], "900 K": [778, 580, 381, 177]}, "b": {"300 K": [659, 461, 263, 68], "600 K": [717, 519, 320, 114], "900 K": [745, 547, 348, 144]}, "c": {"300 K": [694, 496, 299, 114], "600 K": [750, 552, 353, 151], "900 K": [771, 572, 373, 170]}}, "conductivity_over_relaxation_time_1e18_per_ohm_m_s": {"300 K": [0.0016, 0.016, 0.16, 1.2], "600 K": [0.00079, 0.0079, 0.078, 0.66], "900 K": [0.00053, 0.0053, 0.052, 0.46]}, "conductivity_over_relaxation_time_by_axis_1e18_per_ohm_m_s": {"a": {"300 K": [0.0035, 0.035, 0.34, 2.7], "600 K": [0.0018, 0.018, 0.18, 1.5], "900 K": [0.0012, 0.012, 0.12, 1.1]}, "b": {"300 K": [0.00043, 0.0043, 0.04, 0.22], "600 K": [0.00014, 0.0014, 0.014, 0.1], "900 K": [8.2e-05, 0.00082, 0.008, 0.064]}, "c": {"300 K": [0.001, 0.01, 0.095, 0.64], "600 K": [0.00044, 0.0044, 0.043, 0.36], "900 K": [0.00029, 0.0029, 0.028, 0.25]}}, "fermi_level_below_the_valence_band_top_eV": {"300 K": [-0.17, -0.11, -0.05, 0.02], "600 K": [-0.39, -0.27, -0.15, -0.02], "900 K": [-0.62, -0.44, -0.26, -0.07]}, "conductivity_mass_in_electron_masses": {"300 K": [17, 17, 18, 24], "600 K": [35, 36, 36, 43], "900 K": [53, 53, 54, 62]}, "seebeck_mass_in_electron_masses": {"300 K": [5.5, 5.5, 5.5, 4.9], "600 K": [3.8, 3.8, 3.7, 3.1], "900 K": [3.0, 3.0, 2.9, 2.5]}, "highest_power_factor_over_relaxation_time_1e10_W_per_m_K2_s": {"300 K": 2.3, "600 K": 1.7, "900 K": 1.4}, "doping_at_that_power_factor_per_cm3": {"300 K": 5e+20, "600 K": 6e+20, "900 K": 7e+20}, "seebeck_coefficient_at_that_power_factor_microvolt_per_K": {"300 K": 190, "600 K": 202, "900 K": 202}, "gap_of_these_bands_eV": 3.6}, "structure": {"cell": {"a": 5.786, "b": 13.403, "c": 13.134}, "sites": [["Ba", "8f", 0, 0.0306, 0.3593], ["Ba", "8f", 0, 0.2346, 0.1049], ["Pt", "4a", 0, 0, 0], ["Ti", "8f", 0, 0.1368, 0.8444], ["O", "8e", 0.25, 0.3767, 0.25], ["O", "8f", 0, 0.0352, 0.151], ["O", "8f", 0, 0.2302, 0.351], ["O", "16g", 0.2251, 0.1095, 0.9615]], "relaxed_in": "r²SCAN", "starting_structure": "a calculated one from the Materials Project"}, "ground_state": {"method": "r²SCAN", "program": "dft", "energy_above_hull_meV_per_atom": 0, "magnetic_order": "none"}, "notes_on_the_results": {"notes": ["The holes are so heavy that they may hop rather than move in bands, which the calculation assumes.", "The bands are r²SCAN's, corrected by a fit to HSE06's own levels at 36 k-points. Near the edges the fit misses a point that is left out of it by about 1 meV, on average.", "The bands have a gap of 3.60 eV, against a gap of 2.32 eV in r²SCAN with spin–orbit coupling.", "The sums count the calculated bands' states within 1.2 eV of the band edges, with BoltzTraP2's limit on the Fermi function's argument (fd._FD_XMAX) set to 60. For the second set, our script finds the mean squared velocity at each energy in bins of 0.005 meV, on up to eight randomly shifted k-meshes.", "BoltzTraP2 interpolated the bands from 360 k-points that symmetry leaves distinct, and misses further points near the edges by about 1 meV. The crystal's lattice planes lie up to 13.1 Å apart, so each k-point near a band edge was put on a line of 16 across the zone, at right angles to those planes. As a check, the sums were repeated with lines of half as many, and with a Fourier series that is smoother from one line to the next, each time with other random shifts. That changes the given tables of Seebeck coefficients and conductivities by 5% or less, with a coefficient's size taken as at least 86 μV/K and at most 500.", "The remaining notes are on the crystal's structure and ground state.", "The ground state's band edges weren't searched for again with spin–orbit coupling, so its gap with that may be too wide."]}, "run_times": {"this_property": ["r²SCAN+SOC single point with band energies, 5 runs (34 atoms, 16 k-points): from 32 s (bands at 6 k-points) to 74 s (bands at 34 k-points) on 16 vCPUs (AMD EPYC), summing to 5.2 min.", "Gaussian-process model of a hybrid's correction to the bands, 3 runs: 1 to 2 s each on 4 vCPUs (AMD EPYC), summing to 4 s.", "HSE06+SOC single point with band energies, 5 runs (34 atoms, 12 k-points, bands at 6 k-points, light settings): 2.1 to 3.0 min each on 32 vCPUs (AMD EPYC), summing to 12 min.", "r²SCAN+SOC single point with band energies, 6 runs (34 atoms, 16 k-points): from 75 s to 4.1 min (both of those: bands at 48 k-points) on 16 vCPUs (Intel Xeon), summing to 17 min.", "BoltzTraP2, band interpolation and Boltzmann transport, 3 runs (34 atoms, 22 bands): from 16 s (195 irreducible k-points) to 24 s (360 irreducible k-points) on 4 vCPUs, summing to 63 s.", "Together these used 13 vCPU-hours."]}}